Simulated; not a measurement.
{"formula": "Rb2LiSrCl5", "space_group": "Cmc2_1", "property": "relaxed structure and formation energy", "method": {"name": "r²SCAN+rVV10", "program": "dft"}, "notes": ["The hull is built from a list of measured and predicted phases of these elements, in the same method. Most of those were relaxed by a learned potential and then loosely by DFT, which in a few left the potential's cell as it was.", "A label such as Rb1 counts that element's sites, in the structure's order.", "The formation energy is relative to bcc Rb, bcc Li, fcc Sr (ferromagnetic in r²SCAN+rVV10, unlike the real metal; the moments lower that metal by about 8 meV per Sr atom) and Cl₂ molecules.", "Our list of phases has no other structure of this formula, so none was compared.", "The gap of a halide in r²SCAN+rVV10 is typically 25 to 35% too narrow, by our tests."], "values": {"formation_energy_eV_per_atom": -2.448, "energy_above_hull_meV_per_atom": 30, "cohesive_energy_eV_per_atom": 3.76, "band_gap_eV": 5.7, "gap_is_direct": true, "least_direct_gap_eV": 5.7, "density_g_per_cm3": 2.81, "volume_Å3_per_atom": 29.05, "magnetic_order": "none", "dimensions_of_bonding": 3, "is_polar": true, "nearest_neighbours_Å": {"Li–Cl": 2.27, "Sr–Cl": 2.82, "Rb–Cl": 3.19}, "neighbours": {"Rb1": "8 Cl at 3.20 to 3.65 Å", "Rb2": "8 Cl at 3.19 to 3.78 Å", "Li": "4 Cl (1 at 2.27, 2 at 2.41 and 1 at 2.58 Å) [LiCl₄, with angles of 98, 99, 113 and 128°]", "Sr": "6 Cl (1 at 2.82, 3 at 2.89 and 2 at 2.92 Å) [SrCl₆ octahedron, angles 81 to 98°]", "Cl1": "2 Li at 2.41 Å (128° apart), 1 Sr at 2.89 Å and 2 Rb at 3.49 and 3.78 Å", "Cl2": "2 Sr at 2.89 Å (97° apart) and 3 Rb (2 at 3.38 and 1 at 3.40 Å)", "Cl3": "1 Li at 2.58 Å, 2 Sr at 2.92 Å and 3 Rb (1 at 3.53 and 2 at 3.65 Å)", "Cl4": "1 Sr at 2.82 Å and 4 Rb (2 at 3.23 and 2 at 3.28 Å)", "Cl5": "1 Li at 2.27 Å and 4 Rb (2 at 3.19 and 2 at 3.20 Å)"}, "shortest_distances_of_other_pairs_Å": {"Li–Sr": 3.78, "Rb–Li": 3.96}, "lowest_mixture_of_other_formulas": [{"formula": "RbSr2Cl5", "space_group": "P2_1/c", "share_of_atoms": 0.444, "formation_energy_eV_per_atom": -2.795, "structure_is_from": "the Materials Project"}, {"formula": "Rb2LiCl3", "space_group": "Pnma", "share_of_atoms": 0.333, "formation_energy_eV_per_atom": -2.233, "structure_is_by_analogy": true}, {"formula": "RbLiCl2", "space_group": "Cmcm", "share_of_atoms": 0.222, "formation_energy_eV_per_atom": -2.208, "structure_is_from": "the Materials Project"}], "energy_above_that_mixture_meV_per_atom": 30}, "structure": {"cell": {"a": 4.343, "b": 18.094, "c": 13.308}, "sites": [["Rb", "4a", 0, 0.1053, 0], ["Rb", "4a", 0, 0.1291, 0.3525], ["Li", "4a", 0, 0.4597, 0.2575], ["Sr", "4a", 0, 0.195, 0.6589], ["Cl", "4a", 0, 0.0359, 0.6788], ["Cl", "4a", 0, 0.2929, 0.0163], ["Cl", "4a", 0, 0.321, 0.3038], ["Cl", "4a", 0, 0.3502, 0.6747], ["Cl", "4a", 0, 0.4915, 0.9144]], "relaxed_in": "r²SCAN+rVV10", "before_relaxation": {"source": "a calculated one from the Alexandria database", "space_group": "Cmc2_1", "cell": {"a": 4.384, "b": 18.715, "c": 14.106}, "sites": [["Rb", "4a", 0, 0.0999, 0], ["Rb", "4a", 0, 0.1284, 0.3358], ["Li", "4a", 0, 0.4491, 0.2453], ["Sr", "4a", 0, 0.1966, 0.6411], ["Cl", "4a", 0, 0.0415, 0.6665], ["Cl", "4a", 0, 0.2941, 0.004], ["Cl", "4a", 0, 0.3182, 0.2786], ["Cl", "4a", 0, 0.3475, 0.6623], ["Cl", "4a", 0, 0.4965, 0.8927]]}}, "notes_on_the_results": {"notes": ["DFT reaches this structure both by itself and after a learned potential has taken the relaxation's first steps. No distortion of lower symmetry was looked for, except any that an order of spins or orbitals brings, so the crystal may be unstable against one.", "Through its 4 Cl, Li shares edges with 2 Sr, and corners with 2 Li (Li–Cl–Li 128°). Through its 6 Cl, Sr shares edges with 2 Li and 2 Sr. That count leaves out Rb.", "No moments survive from a start with parallel spins.", "The band gap is direct, at Γ."], "on_the_method": {"known_error": "On compounds with a large volume per atom in our tests, it missed measured formation enthalpies by 0.06 eV per atom and volumes by 1.7% on average. Its competing phases and elements may have used any of our builds. Put on one zero, their energies agreed within 0.13 meV per atom in nine of ten, but about one magnetic run in fifty ended in another state."}}, "run_times": {"relaxation_and_ground_state": ["The learned potential PET-MAD, first guess at the structure, which DFT may not use (18 atoms): 29 s on 4 vCPUs (Intel Xeon).", "r²SCAN+rVV10 single point, 2 runs (18 atoms, 20 k-points, spin-polarised): 39 to 41 s each on 4 vCPUs (Intel Xeon).", "r²SCAN+rVV10 single point (18 atoms, 80 k-points): 13 s on 16 vCPUs (Intel Xeon).", "r²SCAN+rVV10 relaxation, 2 runs (18 atoms, 5 steps): 15 s (20 k-points) and 15 s (12 k-points) on 16 vCPUs (Intel Xeon).", "r²SCAN+rVV10 single point with band energies (18 atoms, 20 k-points, bands at 48 k-points): 28 s on 16 vCPUs (Intel Xeon).", "r²SCAN+rVV10 single point with band energies (18 atoms, 20 k-points, bands at 4 k-points): 28 s on 4 vCPUs (Intel Xeon).", "Together these used 28 vCPU-minutes."]}}